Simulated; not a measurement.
{"property": "adsorption energy", "adsorbate": "GaMe3", "adsorbate_name": "trimethylgallium", "adsorbate_formula": "C3H9Ga", "surface": "bare Rh(111)", "series": ["Adsorption of compounds of Ga on bare Rh(111), changing the ligands", "Adsorption of the compounds MMe3 on bare Rh(111), changing the central atom M", "Adsorption of GaMe3 on the close-packed faces of bare metals, changing the metal"], "definition": "The energy of the slab with one adsorbate, less those of the relaxed clean slab and the free adsorbate, so that a negative one means binding. It has no zero-point, thermal or spin–orbit term.", "method": "Plane-wave PAW DFT, with a dipole correction and Gaussian smearing of 0.2 eV, extrapolated to none. r²SCAN+rVV10 relaxed the slabs at a cutoff of 570 eV with a shifted 2×2 mesh, and their energies are single points with a Γ-centred 3×3 mesh. rev-vdW-DF2 and vdW-DF2 each relaxed the lowest structure and its references again, with no search of its own (so a looser form may be lower in it) and with the slab scaled to its own lattice, at 510 eV (570 for vdW-DF2). The free adsorbate is in a box, at Γ with 0.01 eV of smearing, relaxed from a conformer that the learned potential OrbMol chose. The DFT code's cutoffs are the middle of a smooth edge, and its single points have its search for lower electronic states. The slab's runs have no spin, though r²SCAN+rVV10 would lower the clean one's free energy at this smearing by 0.10 eV by making it magnetic, which is probably an artefact.", "slab": "The slab was cut from the bulk crystal, with 4 atomic layers. The lowest 2 are held at the bulk's places. Its cell has 64 Rh, and one adsorbate on one side, which is 1.01 per nm².", "search": "The learned potential PET-MAD with D3 and another learned potential proposed poses from 240 starts and 48 further moves. DFT took a few steps in 17 trials, and went on to relax 8. The search was for the whole molecule, and didn't look for its reactions, whose products may lie much lower. Starts were put in contact, so a barrier may lie between the gas and a structure here.", "known_errors": "Against 21 measured energies of atoms, CH₃, CO and NO on late transition metals, most at a higher coverage than ours, r²SCAN+rVV10 failed our check. It missed them by 0.55 eV on average (23% of their mean), always binding too strongly, and changes between like cases by 0.14 eV (38%). The other methods' errors in the energies were 20% in rev-vdW-DF2, 8% in vdW-DF2 and 8% in RPBE. For CO and NO alone r²SCAN+rVV10's error was 51%, and it put CO on another site on 4 of 5 metals where it is measured on top. None of those adsorbates had Ga. Against the RPA on its own structures, on Cu, Ru, Mo and TiN, r²SCAN+rVV10 bound molecules more strongly by 0.42 eV on average (44%, in 38 cases), and atoms and radicals by 0.45 eV (12%, in 17). rev-vdW-DF2 did so by 21% and 13%. In 70 random cases, two searches that were at least as thorough as this one differed by over 0.05 eV in five (by up to 1.2 eV, or about 50%), and in a sixth only one of them found a minimum with the molecule whole. So a lower structure is missed in a few per cent or more. In 25 cases, 1.3 to 2 times the area moved the energy by 0.02 eV on average (1%), and 0.19 at most. On ten metallic faces two more held layers moved CO's and O's energies by 0.06 eV on average (2%), and by 0.13 at most.", "outcome": "No start stayed whole when DFT relaxed it, even one that began with no bond to the surface, so there is no value for the whole adsorbate. The rest is for the lowest product of those starts or of the same at other sites, which needn't be the lowest that there is.", "energy_of_that_product_eV": {"r²SCAN+rVV10": -2.99, "rev-vdW-DF2": -2.62, "vdW-DF2": -1.93}, "agreement": "The 3 functionals agree on the sign. They span 1.06 eV, or 35% of r²SCAN+rVV10's value.", "in_r²SCAN+rVV10": {"geometry": {"about": "A bond here is a distance within 0.4 Å of the sum of two covalent radii, or 0.3 Å with H.", "binding": "It is split into CH3Ga (bonded to the surface's Rh) and 2 × CH3 (bonded to the surface's Rh). Within the adsorbate 2 Ga–C bonds opened.", "bonds_to_the_surface": {"adsorbate Ga (which had bonds to 3 C) to surface Rh": {"ang": [2.42, 2.42, 2.57], "bond_index_ICOBI": [0.54, 0.53, 0.38]}, "adsorbate C (which had bonds to 1 Ga and 3 H) to surface Rh": {"ang": [2.12, 2.22, 2.27, 2.27, 2.31], "bond_index_ICOBI": [0.55, 0.32, 0.27, 0.27, 0.21]}, "adsorbate H (which had bonds to 1 C) to surface Rh": {"ang": [1.84], "bond_index_ICOBI": [0.1]}}, "height_of_its_lowest_C_over_the_outermost_Rh_ang": 1.64, "its_most_changed_bonds_free_and_adsorbed_ang": {"C–H": [[1.093, 1.162], [1.09, 1.114], [1.092, 1.116], [1.094, 1.117]], "Ga–C": [[1.96, 1.95]]}, "largest_move_in_the_slab_but_for_H_ang": {"Rh": 0.2}, "shortest_distance_to_its_periodic_images_ang": 4.65}, "rVV10's_term_within_the_whole_eV": -0.67, "bader_charges_e": {"net_on_the_adsorbate's_atoms": 0.05, "at_its_closest_bonds_before_and_after": {"adsorbate Ga (which had bonds to 3 C)": [1.31, 0.85], "adsorbate H (which had bonds to 1 C)": [-0.01, -0.01], "adsorbate C (which had bonds to 1 Ga and 3 H)": [-0.41, -0.25], "surface Rh": [-0.06, -0.21]}}, "dipole_of_the_free_adsorbate_debye": 0.0, "work_function_clean_and_covered_eV": [5.23, 4.3], "d_band_centre_of_the_clean_site_from_the_fermi_level_eV": {"Rh": -1.91}, "other_relaxed_structures": [{"binding": "It is split into CH3Ga (bonded to the surface's Rh) and 2 × CH3 (bonded to the surface's Rh). Within the adsorbate 2 Ga–C bonds opened.", "energy_from_the_same_zero_eV": -2.82}], "structure": {"about": "In Å, from the slab's nearest atom, with z along the outward normal.", "cell_ang": [[10.714, 0.0, 0.0], [-5.357, 9.279, 0.0], [0.0, 0.0, 27.0]], "adsorbate": ["Ga -1.35 -4.15 1.89", "C -1.36 -4.11 3.84", "H -2.04 -3.34 4.19", "H -0.36 -3.91 4.21", "H -1.69 -5.08 4.21", "C -5.42 -3.08 1.61", "H -5.40 -4.12 2.02", "H -6.31 -2.59 2.07", "H -4.53 -2.56 2.04", "C -0.81 -1.13 1.84", "H -1.73 -0.87 2.38", "H -0.14 -1.70 2.48", "H -0.27 -0.10 1.82"], "nearest_atoms_of_the_slab": ["Rh 0.00 0.00 0.00", "Rh -5.38 -4.66 -0.01", "Rh -4.04 -2.30 -0.01", "Rh -1.33 -2.27 0.13", "Rh -6.73 -2.31 0.00", "Rh -2.72 -4.66 -0.04", "Rh 0.04 -4.66 -0.03", "Rh -2.74 0.02 -0.07", "Rh 1.37 -2.34 -0.06", "Rh -1.37 2.33 -0.06", "Rh -1.36 -6.96 -0.05", "Rh -8.07 -4.66 -0.06", "Rh 1.32 2.32 -0.05", "Rh -5.38 0.04 -0.06", "Rh 2.68 0.01 -0.05"]}}, "as_the_other_functionals_relaxed_it": {"rev-vdW-DF2": {"lattice_longer_by_percent": 0.6, "bond_from_its_Ga_to_Rh_ang": 2.44}, "vdW-DF2": {"lattice_longer_by_percent": 4.3, "bond_from_its_Ga_to_Rh_ang": 2.52}}, "orbital_levels_from_the_vacuum_eV": {"about": "An empty level within 1.2 eV of the vacuum is left out.", "r²SCAN+rVV10": {"free_adsorbate": {"highest_filled": -6.41}}}, "runs_below": "They are those on the slab with its adsorbate, and any that ran out of memory. The references' had like inputs, and are left out with their warnings. The first steps were stopped after six on purpose, which the DFT code can call a failure.", "run_times": ["relaxations with a learned potential, and not DFT (77 atoms): 48 s on one shared H100.", "search for poses with the learned potential PET-MAD-S 1.6.0 and D3 (77 atoms): 911 s on 16 vCPUs (Intel Xeon).", "r²SCAN+rVV10 first steps from several poses in the DFT code, 5 runs (77 atoms): 679 to 2,010 s each on 8 vCPUs (AMD EPYC, Intel Xeon).", "r²SCAN+rVV10 relaxation, 8 runs (77 atoms): 96 to 3,029 s each on 8 vCPUs (AMD EPYC, Intel Xeon).", "r²SCAN+rVV10 single point, 2 runs (77 atoms): 407 to 598 s each on 8 vCPUs (AMD EPYC).", "rev-vdW-DF2 relaxation (77 atoms): 536 s on 8 vCPUs (Intel Xeon).", "rev-vdW-DF2 single point (77 atoms): 143 s on 8 vCPUs (Intel Xeon).", "vdW-DF2 relaxation (77 atoms): 1,459 s on 8 vCPUs (Intel Xeon).", "vdW-DF2 single point (77 atoms): 223 s on 8 vCPUs (Intel Xeon)."]}